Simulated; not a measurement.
{"formula": "NaUI4Br2", "space_group": "C2", "property": "electric field gradients and quadrupole couplings", "method": {"name": "r²SCAN+U (U = 1 eV on uranium)", "program": "dft", "known_error": "In our tests on 74 crystals, none a known magnet or with a U, 83 quadrupole couplings lay typically 10% from the measured ones, but small ones can be far off, and in four salts with nearly degenerate d orbitals Fe's Mössbauer splittings were mostly 1.6 to 3 times too large."}, "notes": ["The gradients are for atoms at rest. Vzz is the tensor's principal value of largest size. A coupling is the size of eQVzz/h, for the isotope's tabulated quadrupole moment Q (Stone, IAEA, INDC(NDS)-0833, 2021). A site's number counts its element's sites in the structure's order.", "Spin–orbit coupling is left out, which can move the gradients at and beside U and I. In our tests it moved some heavy elements' by next to nothing, and Bi's in Bi₂Se₃ by over half.", "The gradients are those of the magnetic state, whose order, uneven filling of the orbitals or slight distortion can give a site a gradient or an asymmetry that the structure's symmetry forbids. Where it makes a site's atoms differ, the largest is given. An NQR line leaves out the hyperfine field of that order, which would split it.", "The remaining notes are on the crystal's structure and ground state.", "The ground state's moments on uranium are the spins alone, without the orbital moments that spin–orbit coupling brings. The real moments on uranium, and their order, may be quite different, or they may vanish.", "In our tests on UO₂, CeO₂ and CeF₃, the gap in r²SCAN+U was about 1 to 3 eV too narrow (against the measured gaps in Chen and Kaltsoyannis, J. Phys. Chem. C 126, 11426, 2022; Lukens et al., Chemical Science, 2023; and Itoh et al., Journal of Luminescence, 2009).", "With spin–orbit coupling a gap in r²SCAN+U is usually too narrow, so it needn't be nearer the real one than the gap without.", "r²SCAN+U can choose the wrong magnetic order, or give one to a crystal that really has none."], "caution": "The crystal's structure or ground state is in some doubt; see the notes after the results.", "values": {"sites": {"Na": {"Vzz_1e21_V_per_m2": -0.31, "asymmetry": 0.03, "isotope": "23Na", "quadrupole_coupling_size_MHz": 0.772, "highest_NQR_line_MHz": 0.386}, "U": {"Vzz_1e21_V_per_m2": null}, "I1": {"Vzz_1e21_V_per_m2": 20.4, "asymmetry": 0.35, "isotope": "127I", "quadrupole_coupling_size_MHz": 340, "highest_NQR_line_MHz": 99.6}, "I2": {"Vzz_1e21_V_per_m2": 19.7, "asymmetry": 0.44, "isotope": "127I", "quadrupole_coupling_size_MHz": 327, "highest_NQR_line_MHz": 94.9}, "Br": {"Vzz_1e21_V_per_m2": 14.4, "asymmetry": 0.09, "Vzz_axis": "towards a neighbouring U", "isotope": "79Br", "quadrupole_coupling_size_MHz": 108, "highest_NQR_line_MHz": 53.9}}}, "structure": {"cell": {"a": 7.607, "b": 12.643, "c": 7.529, "beta": 111.85}, "sites": [["Na", "2a", 0, 0, 0], ["U", "2b", 0, 0.1951, 0.5], ["I", "4c", 0.2371, 0.1919, 0.2695], ["I", "4c", 0.2462, 0.0294, 0.7443], ["Br", "4c", 0.2245, 0.3444, 0.7293]], "relaxed_in": "r²SCAN+U (U = 1 eV on uranium)", "starting_structure": "a calculated one, made by putting other elements into a structure from the Materials Project or the Crystallography Open Database and relaxing it with the learned potential PET-OMat"}, "ground_state": {"method": "r²SCAN+U", "program": "dft", "energy_above_hull_meV_per_atom": 46, "magnetic_order": "antiferromagnetic"}, "notes_on_the_results": {"notes": ["In 10²¹ V/m², Vzz comes out as +4.93 (asymmetry 0.58) at U. That isn't given as a value, since the f shell may be partly filled, and this calculation can't be relied on for which of its orbitals are filled.", "Among the atoms of Br, Vzz lies along 2 different directions.", "By Löwdin's projections, Br's p orbital along the axis of Vzz holds 1.67 electrons, and the two across it 1.81 each on average. These counts move charge from anions to cations, so they compare only between sites with like neighbours, and to about 0.03 electron. In our tests an imbalance of under 0.2 electron followed the gradient poorly.", "The remaining notes are on the crystal's structure and ground state.", "The electrons with a U may settle in several states, and this is the lowest that a search found in this cell."]}, "run_times": {"this_property": ["r²SCAN+U single point with electric field gradients (16 atoms, 75 k-points, spin-polarised): 69 s on 16 vCPUs (Intel Xeon).", "r²SCAN+U single point (16 atoms, 75 k-points, spin-polarised): 83 s on 16 vCPUs (Intel Xeon).", "Together these used 41 vCPU-minutes."]}}